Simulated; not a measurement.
{"formula": "BaSe2", "space_group": "C2/c", "property": "point defect", "of": {"defect": "Se vacancy"}, "method": {"name": "r²SCAN+rVV10 supercell at one k-point, searched from several starting structures in PBEsol, corrected for its size, and set against HSE06's band edges", "program": "VASP 6.6.1, with our DFT code for the band edges and the permittivity, and pydefect 0.10.1 for the correction", "known_error": "Seven anion vacancies' levels were 0.6 eV from measured ones on average; formation energies were 0.5 eV off for Schottky and Frenkel pairs, nearly all in halides, and a like calculation of neutral oxygen vacancies was 0.8 eV off."}, "notes": ["Charges from +2 to −2 were calculated, in a supercell of 48 atoms whose images lie 9.9 Å apart. There, at one mean-value k-point, away from Γ, VASP relaxed eight defect structures with PBEsol, and then, with r²SCAN+rVV10, the best at each charge that the defect held. A relaxation stops, often at its first step in the second functional, once it is predicted to gain under 4 meV more in the first or 8 meV in the second, and that gain is counted. One that runs out of steps may have up to 50 meV left. The size correction (after Kumagai and Oba) uses a static permittivity of 8.4 to 13.5 by axis."], "caution": "Some of these results are doubtful; see the notes after them.", "values": {"host_band_gap_eV": 1.64, "stable_charges": null, "transition_levels": [{"charges": "0/-2", "above_valence_band_eV": 1.18, "below_conduction_band_eV": 0.46}], "formation_energy_with_fermi_level_at_valence_band_top_eV": {"0": 0.81, "-1": 2.15, "-2": 3.18}, "formation_energy_with_fermi_level_in_mid_gap_eV": 0.81, "growth_for_these_energies": {"favours_the_defect": "most", "chemical_potentials_from_elements_at_0_K_eV": {"Se": -0.14}, "in_equilibrium_with": ["the phases into which the crystal would decompose, in its place", "solid BaSe from the Materials Project", "solid BaSe₃ from the Materials Project"]}}, "structure": {"cell": {"a": 9.775, "b": 4.915, "c": 9.314, "beta": 117.87}, "sites": [["Ba", "4e", 0, 0.1279, 0.25], ["Se", "8f", 0.1567, 0.3711, 0.0271]], "relaxed_in": "r²SCAN+rVV10", "starting_structure": "a measured one from the Crystallography Open Database"}, "ground_state": {"method": "r²SCAN+rVV10", "program": "our DFT code", "energy_above_hull_meV_per_atom": 11, "magnetic_order": "none"}, "notes_on_the_results": {"notes": ["Aligned by the mean electrostatic potential, HSE06's valence-band top lies 0.34 eV below r²SCAN+rVV10's, and its conduction-band bottom 0.30 eV above r²SCAN+rVV10's, whose gap is 1.00 eV with the supercell's settings. Unless it is said below, a deep level stays put while those edges move, so its depth changes by that edge's shift.", "The level (0/−2) takes more than one electron at once (negative U), and there the charge −1 lies 0.16 eV higher.", "At a charge of 0, its nearest Se (at first 2.42 Å away) moves about 0.65 Å inwards. At a charge of −2, its nearest Se (at first 2.42 Å away) moves about 0.35 Å inwards.", "These energies put the crystal 11 meV per atom above its competing phases of other formulas, which is within the functional's error, so it is taken as level with them, which narrows the chemical potentials' range or fixes them.", "At a charge of −2 the defect can capture a hole from the valence-band top, which frees 1.03 eV. Its luminescence isn't settled, since with the atoms held the charge of −1 didn't stay on the defect, so these numbers are only for information. The atoms then move, by 7.2 amu^½ Å in mass-weighted distance, and give 0.36 eV to phonons, so the emission peaks at 0.67 eV. Of that relaxation, 0.08 eV is the correction for the cell's size, mostly for the ions' polarisation beyond it. The motion and its forces are only those within the cell. By the forces that set off that motion, the phonons' mean energy is 9 meV, and so the Huang–Rhys factor is 40. That makes the band 0.13 eV wide at half its height in the cold, and 0.32 eV at 300 K. The two states' parabolas cross 0.31 eV up, which is the classical barrier to capture without light. Any error in HSE06's gap passes into these energies. This capture is at the level (−1/−2), 1.03 eV above the valence-band top and 0.61 eV below the conduction-band bottom. That isn't among the levels above, since the state at a charge of −1 misses being stable by 0.16 eV where it comes nearest. In that state, with one unpaired electron and 77% of the atoms' spin on six Se, its nearest Se (at first 2.42 Å away) moves about 0.6 Å inwards.", "A separate search, for the crystal's doping limits, found this defect lower, with a formation energy at the valence-band top of 5.95 eV at a charge of −4. So which charges are stable isn't settled, nor is any level or energy that this undercuts.", "These numbers aren't settled, and are only for information. The charges that came out stable are 0 and −2.", "With the Fermi level less than 0.05 eV below the conduction-band bottom its energy is below zero, so it would form until it had pushed the Fermi level back.", "The remaining notes are on the crystal's structure and ground state.", "At its size, the gap in r²SCAN+rVV10 is typically 20 to 40% too narrow, by our tests, and can be under half the real one."]}, "run_times": {"this_property": ["Our DFT code, r²SCAN single point, 2 runs (6 atoms): 7 s (60 k-points) and 14 s (240 k-points) on 4 vCPUs (AMD EPYC).", "Our DFT code, r²SCAN single point with band energies, 5 runs (6 atoms): from 6 s (60 k-points, bands at 15 k-points) to 15 s (60 k-points, bands at 103 k-points) on 4 vCPUs (AMD EPYC), summing to 53 s.", "Our DFT code, HSE06 single point with band energies (6 atoms, 81 k-points, bands at 7 k-points): 2.0 min on 16 vCPUs (AMD EPYC).", "Our DFT code, r²SCAN DFPT Γ-point phonons, permittivity and Born charges with their ground state (6 atoms, 120 k-points, 800-point k-mesh for the density and further k-points of its own for the field's response): 2.3 min on 16 vCPUs (AMD EPYC).", "pydefect, finite-size charge corrections, 11 runs: 2 to 3 s each on 4 vCPUs (AMD EPYC), summing to 23 s.", "Its runs, timed or not, include those on the perfect crystal, and any on an element, but not those behind its hull of competing phases."]}}